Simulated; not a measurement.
{"formula": "TlMnPuBr6", "space_group": "P-31c", "property": "relaxed structure and formation energy", "method": {"name": "r²SCAN+U (U = 1.7 eV on Mn and 1 eV on Pu)", "program": "dft", "known_error": "On 18 oxides and halides of Np and Pu in our tests, each left out of the fit of its elements' energies, it missed measured formation enthalpies by 0.04 eV per atom on average, but, partly against estimated enthalpies, it put some halides 0.05 to 0.27 too low."}, "notes": ["A learned potential took the relaxation's first steps, and DFT finished it. No distortion of lower symmetry was looked for, except any that an order of spins or orbitals brings, so the crystal may be unstable against one.", "The values with spin–orbit coupling rest on a further run, with no atom moved and the spins started along c. All the others leave it out.", "The hull is built from a list of measured and predicted phases of these elements, in the same method. Most of those were relaxed by a learned potential and then loosely by DFT, which in a few left the potential's cell as it was.", "The energies of the metals with a U, and of O₂, F₂ and Cl₂, each have a shift that is fitted to measured formation enthalpies.", "The density takes Pu's mass number as 244.", "Our list of phases has no other structure of this formula, so none was compared.", "The moments on plutonium are the spins alone, without the orbital moment, which opposes the spin and is usually as large or larger. The real moments on plutonium, and their order, may be quite different, or they may vanish. With five 5f electrons plutonium's real moment is about 1 μB at most, and with six it is zero, so a larger spin here doesn't mean a larger real moment.", "Plutonium has no stable isotope, so this crystal is radioactive.", "The formation energy isn't corrected for spin–orbit coupling.", "In our tests on five chlorides and bromides, the gap in r²SCAN with a U was up to 1.5 eV too narrow.", "With spin–orbit coupling a gap in r²SCAN+U is usually too narrow, so it needn't be nearer the real one than the gap without.", "r²SCAN+U can choose the wrong magnetic order, or give one to a crystal that really has none."], "caution": "Some of these results are doubtful; see the notes after them.", "structure": {"cell": {"a": 7.262, "c": 14.254}, "sites": [["Tl", "2b", 0, 0, 0], ["Mn", "2c", "1/3", "2/3", 0.25], ["Pu", "2d", "2/3", "1/3", 0.25], ["Br", "12i", 0.0186, 0.3771, 0.1384]], "relaxed_in": "r²SCAN+U (U = 1.7 eV on Mn and 1 eV on Pu)", "before_relaxation": {"source": "a calculated one from the Alexandria database", "space_group": "P-31c", "cell": {"a": 7.284, "c": 14.455}, "sites": [["Tl", "2b", 0, 0, 0], ["Mn", "2c", "1/3", "2/3", 0.25], ["Pu", "2d", "2/3", "1/3", 0.25], ["Br", "12i", 0.0196, 0.3777, 0.1413]]}}, "values": {"formation_energy_eV_per_atom": -1.516, "energy_above_hull_meV_per_atom": 29, "band_gap_eV": 1.97, "gap_is_direct": true, "least_direct_gap_eV": 1.97, "density_g_per_cm3": 5.01, "volume_Å3_per_atom": 36.17, "magnetic_order": "antiferromagnetic", "kind_of_order_is_decided_in_this_method": true, "net_moment_μB_per_formula_unit": 0.0, "band_gap_with_spin_orbit_eV": 1.82, "dimensions_of_bonding": 3, "is_polar": false, "nearest_neighbours_Å": {"Mn–Br": 2.72, "Pu–Br": 2.89, "Tl–Br": 3.32}, "neighbours": {"Tl": "6 Br at 3.32 Å [TlBr₆ octahedron]", "Mn": "6 Br at 2.72 Å [MnBr₆ octahedron, angles 86 to 96°]", "Pu": "6 Br at 2.89 Å [PuBr₆ octahedron, angles 80 to 96°]", "Br": "1 Mn at 2.72 Å, 1 Pu at 2.89 Å and 1 Tl at 3.32 Å"}, "lowest_mixture_of_other_formulas": [{"formula": "Tl2PuBr5", "space_group": "Pnma", "share_of_atoms": 0.444, "formation_energy_eV_per_atom": -1.531, "structure_is_from": "Alexandria"}, {"formula": "MnBr2", "space_group": "R-3m", "share_of_atoms": 0.333, "formation_energy_eV_per_atom": -1.272, "structure_is_from": "the Materials Project"}, {"formula": "PuBr3", "space_group": "C2/m", "share_of_atoms": 0.222, "formation_energy_eV_per_atom": -1.983, "structure_is_from": "the Materials Project"}], "energy_above_that_mixture_meV_per_atom": 29}, "notes_on_the_results": {"notes": ["The lowest orders that were compared lie within 1 meV per magnetic atom of each other, so in this method the crystal would order only below about 10 K, if at all, unless other pairs of spins couple more strongly.", "Through its 6 Br, Tl shares corners with 6 Mn and 6 Pu. Through its 6 Br, Mn shares edges with 3 Pu, and corners with 6 Tl. Through its 6 Br, Pu shares edges with 3 Mn, and corners with 6 Tl.", "The formation energy is relative to hcp Tl, Mn's fitted energy, Pu's fitted energy and solid Br₂.", "An order of the f orbitals strains the crystal by up to 0.2% and shifts atoms by up to 0.02 Å, which is averaged out in the structure that is given.", "Occupations of the d and f shells' natural orbitals, out of 1 for each spin, with U = 1.7 eV on Mn and 1 eV on Pu: Mn, majority 1.00 × 5 and minority 0.10 × 2, 0.02 × 3; Pu, majority 1.00, 0.99 × 4, 0.08, 0.07 and minority 0.04 × 2, 0.03, 0.01 × 3, 0.00. These 5f orbitals are found without spin–orbit coupling, which would mix them, so the real states are combinations of them.", "The electrons with a U may settle in several states, and this is the lowest that a search found in this cell. The orbitals with a U have less symmetry than the starting structure, and the atoms were free to follow.", "The band gap is direct, at M. The conduction bands are as low at L, to within 0.01 eV."]}, "run_times": {"relaxation_and_ground_state": ["The learned potential PET-OMat, first guess at the structure, which DFT may not use (18 atoms): 9 s on 4 vCPUs (Intel Xeon).", "r²SCAN+U single point, 11 runs (18 atoms, spin-polarised): from 45 s (8 k-points, light settings) to 3.5 min (16 k-points) on 4 vCPUs (Intel Xeon), summing to 19 min.", "r²SCAN+U single point, 16 runs (spin-polarised, light settings): from 23 s (36 atoms, 8 k-points) to 55 s (36 atoms, 12 k-points) on 16 vCPUs (Intel Xeon), summing to 10 min.", "r²SCAN+U search for the lowest filling of the orbitals, 3 runs (18 atoms, 4 k-points, spin-polarised, light settings): 43 s to 10 min each on 4 vCPUs (Intel Xeon), summing to 16 min.", "r²SCAN+U relaxation, 6 runs (18 atoms, spin-polarised): from 98 s (16 k-points, 3 steps) to 6.6 min (32 k-points, 9 steps) on 16 vCPUs (Intel Xeon), summing to 22 min.", "r²SCAN+U single point with band energies, 3 runs (18 atoms, spin-polarised): from 43 s (8 k-points, bands at 9 k-points) to 2.6 min (60 k-points, bands at 44 k-points) on 16 vCPUs (Intel Xeon), summing to 5.4 min.", "r²SCAN+U+SOC single point with band energies (18 atoms, 8 k-points, bands at 9 k-points): 5.2 min on 16 vCPUs (Intel Xeon).", "r²SCAN+U+SOC single point with band energies (18 atoms, 8 k-points, with a search for the band edges over many further k-points): 21 min on 32 vCPUs (Intel Xeon).", "Together these used 25 vCPU-hours."]}}